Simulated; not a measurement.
{"formula": "HfTiO4", "space_group": "P-1", "property": "surface energy and band edges", "of": {"face": "(0 1 0)", "termination": "O, with O at 0.20 Å and Ti at 0.99 Å beneath it as cut"}, "method": {"name": "r²SCAN on a slab, with HSE06 for the band edges that are marked so", "program": "dft", "known_error": "In our tests on ten faces, ionisation energies were on average 0.4 eV off in HSE06 and 0.8 in r²SCAN, and up to 1.1 and 1.7 too low (MgO), and seven faces' affinities 0.3 and 0.4 eV off on average, and up to 0.9 and 1.2; the surface energy is untested."}, "notes": ["The band edges are the crystal's own, and leave out the face's states in the gap.", "The cut breaks 7.7 Hf–O (2.12 Å) and 7.7 Ti–O (1.93 Å) bonds per nm², for the two new faces together.", "The slab is bare and stoichiometric. A learned potential (PET-OMat) chose its cut and starting positions, from which r²SCAN relaxed it, with its middle held. A reconstruction may have been missed.", "The values leave out spin–orbit coupling.", "The remaining notes are on the crystal's structure and ground state.", "In a wide-gap oxide of Ti, V, Nb, Ta, Mo or W, the gap in r²SCAN is typically 0 to 15% below the measured edge of absorption, by our tests."], "structure": {"cell": {"a": 4.88, "b": 5.021, "c": 5.354, "alpha": 94.65, "beta": 92.22, "gamma": 94.22}, "sites": [["Hf", "2i", 0.0248, 0.2801, 0.2184], ["Ti", "2i", 0.473, 0.2427, 0.6911], ["O", "2i", 0.218, 0.0831, 0.8826], ["O", "2i", 0.2474, 0.5915, 0.0779], ["O", "2i", 0.2557, 0.524, 0.5628], ["O", "2i", 0.291, 0.0434, 0.3849]], "relaxed_in": "r²SCAN", "starting_structure": "an ordered model of a disordered alloy, made by putting other elements into a structure from the Materials Project or the Crystallography Open Database and relaxing it with the learned potential PET-OMat", "slab": {"atoms": 60, "thickness_A": 24.9, "surface_cell": {"a": 4.88, "b": 5.35, "gamma": 87.8}}}, "values": {"surface_energy_J_per_m2": 1.54, "ionisation_energy_eV": 7.92, "electron_affinity_eV": 4.28, "ionisation_energy_hse06_eV": 8.69, "electron_affinity_hse06_eV": 3.77, "gap_at_face_eV": 3.26, "filled_surface_states_above_valence_top_eV": 0.38, "tensile_surface_stress_averaged_over_directions_N_per_m": 0.6, "outer_atoms_move_out_from_slab_middle_A": {"O": -0.07}}, "ground_state": {"method": "r²SCAN", "program": "dft", "energy_above_hull_meV_per_atom": 16, "magnetic_order": "none"}, "run_times": {"this_property": ["The learned potential PET-OMat, first guess at the structure, which DFT may not use (12 atoms): 9 s on 4 vCPUs (Intel Xeon).", "The learned potential PET-OMat, screening and relaxations of candidate slabs, 3 runs (at most 128 atoms): from 82 s (1 face) to 6.5 min (14 faces) on 16 vCPUs, summing to 9.6 min.", "r²SCAN relaxation in a fixed cell, 6 runs (cell with vacuum): from 20 s (36 atoms, 12 k-points, 6 steps) to 44 s (72 atoms, 9 k-points, 7 steps) on 16 vCPUs (AMD EPYC), summing to 2.9 min.", "r²SCAN single point, 6 runs (cell with vacuum): from 10 s (36 atoms, 20 k-points) to 29 s (60 atoms, 20 k-points) on 16 vCPUs (AMD EPYC), summing to 1.7 min.", "r²SCAN single point, 6 runs: from 5 s (12 atoms, 81 k-points) to 16 s (48 atoms, 4 k-points, cell with vacuum) on 4 vCPUs (AMD EPYC), summing to 54 s.", "r²SCAN single point with band energies, 3 runs (cell with vacuum): from 32 s (36 atoms, 20 k-points, bands at 38 k-points) to 56 s (60 atoms, 20 k-points, bands at 38 k-points) on 16 vCPUs (AMD EPYC), summing to 2.3 min.", "r²SCAN single point with band energies, 2 runs (12 atoms, bands at 1 k-point): 5 s (54 k-points) and 7 s (48 k-points) on 4 vCPUs (AMD EPYC).", "HSE06 single point with band energies (12 atoms, 48 k-points, bands at 4 k-points): 28 s on 16 vCPUs (AMD EPYC).", "HSE06 single point, 3 runs (cell with vacuum): from 1.8 min (24 atoms, 9 k-points) to 12 min (48 atoms, 4 k-points) on 16 vCPUs (AMD EPYC), summing to 20 min.", "Together these used 9.8 vCPU-hours.", "These runs were for 3 cuts of its faces together."]}}